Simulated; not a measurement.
{"formula": "K2BaMgBr6", "space_group": "P2_1/c", "property": "relaxed structure and formation energy", "method": {"name": "r²SCAN+rVV10", "program": "dft"}, "notes": ["A learned potential took the relaxation's first steps, and DFT finished it. No distortion of lower symmetry was looked for, except any that an order of spins or orbitals brings, so the crystal may be unstable against one.", "The hull is built from a list of measured and predicted phases of these elements, in the same method. Most of those were relaxed by a learned potential and then loosely by DFT, which in a few left the potential's cell as it was.", "A label such as Br1 counts that element's sites, in the structure's order.", "The formation energy is relative to bcc K, bcc Ba, hcp Mg and solid Br₂.", "Our list of phases has no other structure of this formula, so none was compared.", "The gap of a halide in r²SCAN+rVV10 is typically 25 to 35% too narrow, by our tests."], "values": {"formation_energy_eV_per_atom": -2.025, "energy_above_hull_meV_per_atom": 57, "cohesive_energy_eV_per_atom": 3.5, "band_gap_eV": 5.02, "gap_is_direct": false, "least_direct_gap_eV": 5.07, "density_g_per_cm3": 3.57, "volume_Å3_per_atom": 33.47, "magnetic_order": "none", "dimensions_of_bonding": 3, "is_polar": false, "nearest_neighbours_Å": {"Mg–Br": 2.67, "Ba–Br": 3.17, "K–Br": 3.25}, "neighbours": {"K": "8 Br at 3.25 to 4.01 Å [1 more Br at 4.55 Å]", "Ba": "6 Br (4 at 3.17 and 2 at 3.18 Å) [BaBr₆ octahedron]", "Mg": "6 Br (2 at 2.67, 2 at 2.69 and 2 at 2.71 Å) [MgBr₆ octahedron]", "Br1": "1 Mg at 2.69 Å, 1 Ba at 3.17 Å and 2 K at 3.25 and 3.26 Å", "Br2": "1 Mg at 2.67 Å, 1 Ba at 3.17 Å and 3 K (1 at 3.25, 1 at 3.45 and 1 at 4.01 Å)", "Br3": "1 Mg at 2.71 Å, 1 Ba at 3.18 Å and 3 K (1 at 3.29, 1 at 3.48 and 1 at 3.81 Å)"}, "lowest_mixture_of_other_formulas": [{"formula": "KMgBr3", "space_group": "Pnma", "share_of_atoms": 0.5, "formation_energy_eV_per_atom": -1.839, "structure_is_from": "Alexandria"}, {"formula": "BaBr2", "space_group": "Pnma", "share_of_atoms": 0.3, "formation_energy_eV_per_atom": -2.556, "structure_is_from": "the Materials Project"}, {"formula": "KBr", "space_group": "Fm-3m", "share_of_atoms": 0.2, "formation_energy_eV_per_atom": -1.979, "structure_is_from": "the Materials Project"}], "energy_above_that_mixture_meV_per_atom": 57}, "structure": {"cell": {"a": 7.499, "b": 8.1, "c": 13.205, "beta": 123.43}, "sites": [["K", "4e", 0.2896, 0.0885, 0.7559], ["Ba", "2a", 0, 0, 0], ["Mg", "2d", 0.5, 0, 0.5], ["Br", "4e", 0.1505, 0.0385, 0.2749], ["Br", "4e", 0.2664, 0.6693, 0.0605], ["Br", "4e", 0.4061, 0.2126, 0.0652]], "relaxed_in": "r²SCAN+rVV10", "before_relaxation": {"source": "a calculated one from the Alexandria database", "space_group": "P2_1/c", "cell": {"a": 7.802, "b": 8.191, "c": 13.556, "beta": 124.26}, "sites": [["K", "4e", 0.2805, 0.0754, 0.7526], ["Ba", "2a", 0, 0, 0], ["Mg", "2d", 0.5, 0, 0.5], ["Br", "4e", 0.1555, 0.0406, 0.2751], ["Br", "4e", 0.2782, 0.6791, 0.0583], ["Br", "4e", 0.3948, 0.2204, 0.0662]]}}, "notes_on_the_results": {"notes": ["Through its 6 Br, Ba shares corners with 6 Mg. Through its 6 Br, Mg shares corners with 6 Ba. That count leaves out K.", "No moments survive from a start with parallel spins.", "The band gap is indirect, from the zone-boundary point k = (0.5, 0, 0) to Γ. The least direct gap lies at Γ. Here k is in the reciprocal axes of the conventional cell."], "on_the_method": {"known_error": "On compounds with a large volume per atom in our tests, it missed measured formation enthalpies by 0.06 eV per atom and volumes by 1.7% on average. Its competing phases and elements may have used any of our builds. Put on one zero, their energies agreed within 0.13 meV per atom in nine of ten, but about one magnetic run in fifty ended in another state."}}, "run_times": {"relaxation_and_ground_state": ["The learned potential PET-MAD, first guess at the structure, which DFT may not use (20 atoms): 13 s on 4 vCPUs (AMD EPYC).", "r²SCAN+rVV10 single point, 2 runs (20 atoms): 11 s (60 k-points) and 14 s (18 k-points, spin-polarised) on 16 vCPUs (Intel Xeon).", "r²SCAN+rVV10 relaxation (20 atoms, 18 k-points, 5 steps): 11 s on 16 vCPUs (Intel Xeon).", "r²SCAN+rVV10 single point with band energies, 2 runs (20 atoms, 18 k-points): 17 s (bands at 29 k-points) and 21 s (bands at 69 k-points) on 16 vCPUs.", "Together these used 21 vCPU-minutes."]}}